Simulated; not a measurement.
{"formula": "CaCuO2", "space_group": "P4/mmm", "property": "electronic permittivity and Born charges", "method": {"name": "HSE06 perturbation theory, with the ions held, on the structure from r²SCAN, in its magnetic order", "program": "dft", "known_error": "In our tests of HSE06 on 15 magnetic insulators, beside four in which it gave no value or didn't finish, the electronic permittivity was typically 6% from the measured one, and no crystal's mean error was much over 10%, except in two compounds of Eu, whose values were 20 and 51% too high."}, "notes": ["The indices and the reflectance, at normal incidence, hold well below the gap and above the vibrations, and the polarisability is by Clausius and Mossotti's relation. A single permittivity is a mean over directions, and the single index and the reflectance follow from the mean electronic permittivity. The principal indices are listed lowest first, and the birefringence is their spread.", "Tensors have x along a and y in the plane of a and b, and a Born tensor is that of the atom at its site's listed position, with a row for each direction of the field.", "The structure's stability wasn't tested in HSE06.", "The remaining notes are on the crystal's structure and ground state.", "r²SCAN can choose the wrong magnetic order, or give one to a crystal that really has none."], "caution": "Some of these results are doubtful; see the notes after them.", "structure": {"cell": {"a": 3.837, "c": 3.162}, "sites": [["Ca", "1a", 0, 0, 0], ["Cu", "1d", 0.5, 0.5, 0.5], ["O", "2e", 0, 0.5, 0.5]], "relaxed_in": "r²SCAN", "starting_structure": "a guess, made by putting other elements into another crystal's structure, and relaxing or resizing it with learned potentials"}, "values": {"electronic_permittivity": 4.93, "refractive_index": 2.22, "principal_refractive_indices": [1.922, 2.356, 2.356], "birefringence": 0.434, "reflectance_below_the_gap": 0.144, "electronic_polarisability_Å3_per_formula_unit": 6.3, "electronic_permittivity_tensor": [[5.55, 0, 0], [0, 5.55, 0], [0, 0, 3.69]], "born_charges_e": [{"site": "Ca", "mean": 2.42, "tensor": [[2.28, 0, 0], [0, 2.28, 0], [0, 0, 2.69]]}, {"site": "Cu", "mean": 1.89, "tensor": [[2.59, 0, 0], [0, 2.59, 0], [0, 0, 0.5]]}, {"site": "O", "mean": -2.15, "tensor": [[-3.05, 0, 0], [0, -1.81, 0], [0, 0, -1.59]]}]}, "ground_state": {"method": "r²SCAN", "program": "dft", "energy_above_hull_meV_per_atom": 8, "magnetic_order": "antiferromagnetic"}, "notes_on_the_results": {"notes": ["Where the gap without exact exchange is narrow or closed, as it is here, HSE06's electronic permittivity can be far off.", "The remaining notes are on the crystal's structure and ground state.", "The crystal's relaxation began in space group Cmme with 8 atoms in the primitive cell, and ended within 0.03 Å of the higher symmetry of space group P4/mmm.", "Learned potentials relaxed some other structures of this formula and put them higher, and DFT didn't calculate them, so one may still be lower.", "Without a U, the gap in r²SCAN of a compound with moments on an open d shell can be several times too narrow."]}, "run_times": {"this_property": ["HSE06 single point (8 atoms, 5×5×5 k-mesh, spin-polarised): 25 s on 16 vCPUs (Intel Xeon).", "HSE06 DFPT permittivity and Born charges with their ground state (8 atoms, 5×5×5 k-mesh, further k-points of its own for the field's response, spin-polarised): 75 s on 32 vCPUs (Intel Xeon).", "Together these used 47 vCPU-minutes."]}}